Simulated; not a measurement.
{"formula": "C3H5LiO2", "space_group": "P2_1/c", "property": "infrared spectrum", "method": {"name": "r²SCAN+rVV10, from the harmonic vibrations at Γ and the Born charges, with the response to a field in r²SCAN", "program": "dft", "known_error": "In our tests of r²SCAN on 200 measured infrared and Raman lines of 41 crystals, half of the frequencies were within 1.6% and nine in ten within 7%, soft ones worst, but no intensity was compared with a measurement."}, "notes": ["By symmetry, the optical modes are 33Ag + 33Bg, seen in Raman spectra alone; and 32Au + 31Bu, seen in infrared spectra alone.", "Only a few kinds of bond are examined in naming a mode's motion, so it may also stretch others.", "The lines are at their harmonic, transverse frequencies. Stability away from Γ wasn't calculated. Intensities are areas, averaged over directions and for a mole of the formula as it's written. A relative one has the largest as 100, and is null where symmetry forbids the line. Brackets give the direction of the field that is absorbed. Only the main shares of the kinetic energy are given.", "Harmonic stretches of bonds to H lie several per cent above the real ones.", "The remaining notes are on the crystal's structure and ground state.", "The gap in r²SCAN+rVV10 is typically 20 to 30% too narrow, by our tests."], "caution": "Some of these results are doubtful; see the notes after them.", "structure": {"cell": {"a": 9.455, "b": 4.931, "c": 8.365, "beta": 93.25}, "sites": [["Li", "4e", 0.0061, 0.1001, 0.3553], ["H", "4e", 0.2147, 0.1639, 0.133], ["H", "4e", 0.3188, 0.7027, 0.2007], ["H", "4e", 0.3194, 0.1903, 0.9696], ["H", "4e", 0.4268, 0.7276, 0.0368], ["H", "4e", 0.4525, 0.5453, 0.6997], ["C", "4e", 0.1512, 0.5932, 0.4413], ["C", "4e", 0.2675, 0.0424, 0.0439], ["C", "4e", 0.3725, 0.6541, 0.6254], ["O", "4e", 0.0868, 0.0472, 0.833], ["O", "4e", 0.1214, 0.6624, 0.9678]], "relaxed_in": "r²SCAN+rVV10", "starting_structure": "a measured one from the Crystallography Open Database"}, "values": {"infrared_active_lines": 63, "strongest_line_cm-1": 1594, "its_intensity_km_per_mol": 622, "total_intensity_km_per_mol": 2435, "highest_polar_longitudinal_frequency_cm-1": 3112, "lines": [{"frequency_cm-1": 46, "symmetry": "Bg", "relative_intensity": null, "raman_active": true, "kinetic_energy": "C 44%, O 37%", "motion": "shifts C₃H₅O₂ groups"}, {"frequency_cm-1": 79, "symmetry": "Ag", "relative_intensity": null, "raman_active": true, "kinetic_energy": "C 67%, H 25%"}, {"frequency_cm-1": 80, "symmetry": "Au (∥ b)", "relative_intensity": 0, "raman_active": false, "kinetic_energy": "C 72%, H 24%", "motion": "turns C₃H₅O₂ groups"}, {"frequency_cm-1": 82, "symmetry": "Bu (⊥ b)", "relative_intensity": 0, "raman_active": false, "kinetic_energy": "C 64%, H 17%, O 16%"}, {"frequency_cm-1": 84, "symmetry": "Au (∥ b)", "relative_intensity": 0, "raman_active": false, "kinetic_energy": "O 39%, C 39%, H 16%", "motion": "turns C₃H₅O₂ groups"}, {"frequency_cm-1": 93, "symmetry": "Ag", "relative_intensity": null, "raman_active": true, "kinetic_energy": "O 63%, C 24%"}, {"frequency_cm-1": 94, "symmetry": "Bu (⊥ b)", "relative_intensity": 0, "raman_active": false, "kinetic_energy": "C 48%, O 30%, H 16%", "motion": "turns C₃H₅O₂ groups"}, {"frequency_cm-1": 94, "symmetry": "Bg", "relative_intensity": null, "raman_active": true, "kinetic_energy": "C 53%, O 31%, H 15%", "motion": "shifts C₃H₅O₂ groups"}, {"frequency_cm-1": 97, "symmetry": "Au (∥ b)", "relative_intensity": 0, "raman_active": false, "kinetic_energy": "O 55%, C 34%"}, {"frequency_cm-1": 99, "symmetry": "Ag", "relative_intensity": null, "raman_active": true, "kinetic_energy": "C 58%, H 21%, O 20%", "motion": "shifts C₃H₅O₂ groups"}, {"frequency_cm-1": 107, "symmetry": "Bg", "relative_intensity": null, "raman_active": true, "kinetic_energy": "C 49%, H 35%, O 16%", "motion": "bends C₃H₅O₂ groups"}, {"frequency_cm-1": 121, "symmetry": "Ag", "relative_intensity": null, "raman_active": true, "kinetic_energy": "C 54%, H 41%", "motion": "turns C₃H₅O₂ groups"}, {"frequency_cm-1": 122, "symmetry": "Bg", "relative_intensity": null, "raman_active": true, "kinetic_energy": "C 43%, O 32%, H 25%", "motion": "turns C₃H₅O₂ groups"}, {"frequency_cm-1": 129, "symmetry": "Bg", "relative_intensity": null, "raman_active": true, "kinetic_energy": "C 54%, O 26%, H 20%", "motion": "shifts C₃H₅O₂ groups"}, {"frequency_cm-1": 130, "symmetry": "Bu (⊥ b)", "relative_intensity": 1, "raman_active": false, "kinetic_energy": "O 34%, H 34%, C 31%"}, {"frequency_cm-1": 135, "symmetry": "Au (∥ b)", "relative_intensity": 0, "raman_active": false, "kinetic_energy": "H 48%, C 44%", "motion": "bends C₃H₅O₂ groups"}, {"frequency_cm-1": 138, "symmetry": "Bu (⊥ b)", "relative_intensity": 0, "raman_active": false, "kinetic_energy": "C 36%, O 35%, H 28%", "motion": "turns C₃H₅O₂ groups"}, {"frequency_cm-1": 156, "symmetry": "Ag", "relative_intensity": null, "raman_active": true, "kinetic_energy": "O 47%, C 35%", "motion": "shifts C₃H₅O₂ groups"}, {"frequency_cm-1": 164, "symmetry": "Ag", "relative_intensity": null, "raman_active": true, "kinetic_energy": "O 59%, C 26%"}, {"frequency_cm-1": 177, "symmetry": "Au (∥ b)", "relative_intensity": 0, "raman_active": false, "kinetic_energy": "O 49%, C 43%", "motion": "shifts C₃H₅O₂ groups"}, {"frequency_cm-1": 191, "symmetry": "Bg", "relative_intensity": null, "raman_active": true, "kinetic_energy": "O 73%, C 16%"}, {"frequency_cm-1": 197, "symmetry": "Ag", "relative_intensity": null, "raman_active": true, "kinetic_energy": "O 69%, C 19%"}, {"frequency_cm-1": 208, "symmetry": "Au (∥ b)", "relative_intensity": 0, "raman_active": false, "kinetic_energy": "O 89%", "motion": "turns C₃H₅O₂ groups"}, {"frequency_cm-1": 216, "symmetry": "Bg", "relative_intensity": null, "raman_active": true, "kinetic_energy": "O 53%, C 24%, H 22%"}, {"frequency_cm-1": 238, "symmetry": "Bu (⊥ b)", "relative_intensity": 0, "raman_active": false, "kinetic_energy": "H 66%, O 19%", "motion": "bends C₃H₅O₂ groups"}, {"frequency_cm-1": 244, "symmetry": "Au (∥ b)", "relative_intensity": 0, "raman_active": false, "kinetic_energy": "H 89%", "motion": "bends C₃H₅O₂ groups"}, {"frequency_cm-1": 245, "symmetry": "Ag", "relative_intensity": null, "raman_active": true, "kinetic_energy": "H 80%", "motion": "bends C₃H₅O₂ groups"}, {"frequency_cm-1": 246, "symmetry": "Bg", "relative_intensity": null, "raman_active": true, "kinetic_energy": "H 71%, O 19%", "motion": "bends C₃H₅O₂ groups"}, {"frequency_cm-1": 249, "symmetry": "Bu (⊥ b)", "relative_intensity": 0, "raman_active": false, "kinetic_energy": "O 61%, H 28%", "motion": "bends C₃H₅O₂ groups"}, {"frequency_cm-1": 284, "symmetry": "Au (∥ b)", "relative_intensity": 0, "raman_active": false, "kinetic_energy": "O 37%, C 28%, H 18%", "motion": "bends C₃H₅O₂ groups"}, {"frequency_cm-1": 308, "symmetry": "Ag", "relative_intensity": null, "raman_active": true, "kinetic_energy": "O 40%, C 29%, Li 17%", "motion": "bends C₃H₅O₂ groups"}, {"frequency_cm-1": 310, "symmetry": "Bu (⊥ b)", "relative_intensity": 2, "raman_active": false, "kinetic_energy": "O 52%, C 27%, H 16%", "motion": "bends C₃H₅O₂ groups"}, {"frequency_cm-1": 315, "symmetry": "Bg", "relative_intensity": null, "raman_active": true, "kinetic_energy": "O 39%, C 32%, H 16%", "motion": "bends C₃H₅O₂ groups"}, {"frequency_cm-1": 364, "symmetry": "Ag", "relative_intensity": null, "raman_active": true, "kinetic_energy": "Li 74%, O 17%"}, {"frequency_cm-1": 381, "symmetry": "Bg", "relative_intensity": null, "raman_active": true, "kinetic_energy": "Li 78%, O 17%"}, {"frequency_cm-1": 387, "symmetry": "Au (∥ b)", "relative_intensity": 0, "raman_active": false, "kinetic_energy": "Li 78%, O 17%"}, {"frequency_cm-1": 399, "symmetry": "Bu (⊥ b)", "relative_intensity": 28, "raman_active": false, "kinetic_energy": "Li 75%"}, {"frequency_cm-1": 438, "symmetry": "Au (∥ b)", "relative_intensity": 9, "raman_active": false, "kinetic_energy": "Li 59%, C 22%"}, {"frequency_cm-1": 460, "symmetry": "Bu (⊥ b)", "relative_intensity": 2, "raman_active": false, "kinetic_energy": "Li 49%, O 20%, C 19%"}, {"frequency_cm-1": 462, "symmetry": "Bg", "relative_intensity": null, "raman_active": true, "kinetic_energy": "Li 60%, C 17%"}, {"frequency_cm-1": 467, "symmetry": "Ag", "relative_intensity": null, "raman_active": true, "kinetic_energy": "Li 47%, C 21%, O 21%"}, {"frequency_cm-1": 470, "symmetry": "Ag", "relative_intensity": null, "raman_active": true, "kinetic_energy": "Li 79%"}, {"frequency_cm-1": 495, "symmetry": "Au (∥ b)", "relative_intensity": 21, "raman_active": false, "kinetic_energy": "Li 70%"}, {"frequency_cm-1": 504, "symmetry": "Bu (⊥ b)", "relative_intensity": 12, "raman_active": false, "kinetic_energy": "Li 82%"}, {"frequency_cm-1": 531, "symmetry": "Bg", "relative_intensity": null, "raman_active": true, "kinetic_energy": "Li 69%, O 15%"}, {"frequency_cm-1": 549, "symmetry": "Au (∥ b)", "relative_intensity": 1, "raman_active": false, "kinetic_energy": "O 34%, Li 32%, H 18%", "motion": "bends C₃H₅O₂ groups"}, {"frequency_cm-1": 551, "symmetry": "Bg", "relative_intensity": null, "raman_active": true, "kinetic_energy": "Li 36%, H 25%, C 21%", "motion": "bends C₃H₅O₂ groups"}, {"frequency_cm-1": 563, "symmetry": "Bu (⊥ b)", "relative_intensity": 9, "raman_active": false, "kinetic_energy": "Li 42%, O 27%, H 17%"}, {"frequency_cm-1": 564, "symmetry": "Ag", "relative_intensity": null, "raman_active": true, "kinetic_energy": "Li 47%, O 26%"}, {"frequency_cm-1": 606, "symmetry": "Bu (⊥ b)", "relative_intensity": 12, "raman_active": false, "kinetic_energy": "O 36%, C 32%, H 24%", "motion": "bends C₃H₅O₂ groups"}, {"frequency_cm-1": 606, "symmetry": "Au (∥ b)", "relative_intensity": 5, "raman_active": false, "kinetic_energy": "O 33%, C 33%, H 27%", "motion": "bends C₃H₅O₂ groups"}, {"frequency_cm-1": 611, "symmetry": "Ag", "relative_intensity": null, "raman_active": true, "kinetic_energy": "O 36%, C 34%, H 26%", "motion": "bends C₃H₅O₂ groups"}, {"frequency_cm-1": 623, "symmetry": "Bg", "relative_intensity": null, "raman_active": true, "kinetic_energy": "O 39%, C 22%, Li 20%", "motion": "bends C₃H₅O₂ groups"}, {"frequency_cm-1": 677, "symmetry": "Au (∥ b)", "relative_intensity": 5, "raman_active": false, "kinetic_energy": "O 41%, C 36%, H 20%", "motion": "bends C₃H₅O₂ groups"}, {"frequency_cm-1": 679, "symmetry": "Ag", "relative_intensity": null, "raman_active": true, "kinetic_energy": "O 40%, C 36%, H 22%", "motion": "bends C₃H₅O₂ groups"}, {"frequency_cm-1": 681, "symmetry": "Bu (⊥ b)", "relative_intensity": 3, "raman_active": false, "kinetic_energy": "O 42%, C 36%, H 20%", "motion": "bends C₃H₅O₂ groups"}, {"frequency_cm-1": 683, "symmetry": "Bg", "relative_intensity": null, "raman_active": true, "kinetic_energy": "O 38%, C 38%, H 23%", "motion": "bends C₃H₅O₂ groups"}, {"frequency_cm-1": 808, "symmetry": "Bu (⊥ b)", "relative_intensity": 5, "raman_active": false, "kinetic_energy": "H 65%, C 31%", "motion": "bends C₃H₅O₂ groups"}, {"frequency_cm-1": 812, "symmetry": "Au (∥ b)", "relative_intensity": 0, "raman_active": false, "kinetic_energy": "H 64%, C 31%", "motion": "bends C₃H₅O₂ groups"}, {"frequency_cm-1": 815, "symmetry": "Ag", "relative_intensity": null, "raman_active": true, "kinetic_energy": "H 64%, C 31%", "motion": "bends C₃H₅O₂ groups"}, {"frequency_cm-1": 816, "symmetry": "Bg", "relative_intensity": null, "raman_active": true, "kinetic_energy": "H 64%, C 31%", "motion": "bends C₃H₅O₂ groups"}, {"frequency_cm-1": 891, "symmetry": "Ag", "relative_intensity": null, "raman_active": true, "kinetic_energy": "O 45%, C 35%, H 20%"}, {"frequency_cm-1": 891, "symmetry": "Au (∥ b)", "relative_intensity": 2, "raman_active": false, "kinetic_energy": "O 43%, C 34%, H 22%"}, {"frequency_cm-1": 897, "symmetry": "Bu (⊥ b)", "relative_intensity": 3, "raman_active": false, "kinetic_energy": "O 43%, C 36%, H 21%"}, {"frequency_cm-1": 900, "symmetry": "Bg", "relative_intensity": null, "raman_active": true, "kinetic_energy": "O 44%, C 36%, H 19%"}, {"frequency_cm-1": 1017, "symmetry": "Ag", "relative_intensity": null, "raman_active": true, "kinetic_energy": "H 48%, C 39%"}, {"frequency_cm-1": 1018, "symmetry": "Au (∥ b)", "relative_intensity": 0, "raman_active": false, "kinetic_energy": "H 47%, C 38%"}, {"frequency_cm-1": 1018, "symmetry": "Bu (⊥ b)", "relative_intensity": 0, "raman_active": false, "kinetic_energy": "H 47%, C 39%"}, {"frequency_cm-1": 1022, "symmetry": "Bg", "relative_intensity": null, "raman_active": true, "kinetic_energy": "H 47%, C 41%"}, {"frequency_cm-1": 1092, "symmetry": "Au (∥ b)", "relative_intensity": 4, "raman_active": false, "kinetic_energy": "C 57%, H 40%", "motion": "bends C₃H₅O₂ groups"}, {"frequency_cm-1": 1092, "symmetry": "Bu (⊥ b)", "relative_intensity": 0, "raman_active": false, "kinetic_energy": "H 48%, C 48%", "motion": "bends C₃H₅O₂ groups"}, {"frequency_cm-1": 1093, "symmetry": "Ag", "relative_intensity": null, "raman_active": true, "kinetic_energy": "C 55%, H 42%", "motion": "bends C₃H₅O₂ groups"}, {"frequency_cm-1": 1095, "symmetry": "Bg", "relative_intensity": null, "raman_active": true, "kinetic_energy": "H 52%, C 46%", "motion": "bends C₃H₅O₂ groups"}, {"frequency_cm-1": 1096, "symmetry": "Au (∥ b)", "relative_intensity": 0, "raman_active": false, "kinetic_energy": "H 50%, C 48%", "motion": "bends C₃H₅O₂ groups"}, {"frequency_cm-1": 1098, "symmetry": "Bu (⊥ b)", "relative_intensity": 0, "raman_active": false, "kinetic_energy": "C 55%, H 43%", "motion": "bends C₃H₅O₂ groups"}, {"frequency_cm-1": 1098, "symmetry": "Ag", "relative_intensity": null, "raman_active": true, "kinetic_energy": "H 50%, C 49%", "motion": "bends C₃H₅O₂ groups"}, {"frequency_cm-1": 1099, "symmetry": "Bg", "relative_intensity": null, "raman_active": true, "kinetic_energy": "C 56%, H 41%", "motion": "bends C₃H₅O₂ groups"}, {"frequency_cm-1": 1274, "symmetry": "Au (∥ b)", "relative_intensity": 0, "raman_active": false, "kinetic_energy": "H 84%, C 16%", "motion": "bends C₃H₅O₂ groups"}, {"frequency_cm-1": 1279, "symmetry": "Bg", "relative_intensity": null, "raman_active": true, "kinetic_energy": "H 84%, C 16%", "motion": "bends C₃H₅O₂ groups"}, {"frequency_cm-1": 1281, "symmetry": "Bu (⊥ b)", "relative_intensity": 0, "raman_active": false, "kinetic_energy": "H 84%, C 16%", "motion": "bends C₃H₅O₂ groups"}, {"frequency_cm-1": 1286, "symmetry": "Ag", "relative_intensity": null, "raman_active": true, "kinetic_energy": "H 83%, C 16%", "motion": "bends C₃H₅O₂ groups"}, {"frequency_cm-1": 1319, "symmetry": "Ag", "relative_intensity": null, "raman_active": true, "kinetic_energy": "H 59%, C 32%", "motion": "bends C₃H₅O₂ groups"}, {"frequency_cm-1": 1320, "symmetry": "Bg", "relative_intensity": null, "raman_active": true, "kinetic_energy": "H 58%, C 33%", "motion": "bends C₃H₅O₂ groups"}, {"frequency_cm-1": 1322, "symmetry": "Bu (⊥ b)", "relative_intensity": 13, "raman_active": false, "kinetic_energy": "H 58%, C 32%", "motion": "bends C₃H₅O₂ groups"}, {"frequency_cm-1": 1328, "symmetry": "Au (∥ b)", "relative_intensity": 0, "raman_active": false, "kinetic_energy": "H 60%, C 32%", "motion": "bends C₃H₅O₂ groups"}, {"frequency_cm-1": 1382, "symmetry": "Ag", "relative_intensity": null, "raman_active": true, "kinetic_energy": "H 76%, C 22%", "motion": "bends C₃H₅O₂ groups"}, {"frequency_cm-1": 1383, "symmetry": "Au (∥ b)", "relative_intensity": 5, "raman_active": false, "kinetic_energy": "H 77%, C 22%", "motion": "bends C₃H₅O₂ groups"}, {"frequency_cm-1": 1389, "symmetry": "Bu (⊥ b)", "relative_intensity": 0, "raman_active": false, "kinetic_energy": "H 75%, C 24%", "motion": "bends C₃H₅O₂ groups"}, {"frequency_cm-1": 1396, "symmetry": "Bg", "relative_intensity": null, "raman_active": true, "kinetic_energy": "H 77%, C 22%", "motion": "bends C₃H₅O₂ groups"}, {"frequency_cm-1": 1426, "symmetry": "Bu (⊥ b)", "relative_intensity": 16, "raman_active": false, "kinetic_energy": "H 71%, C 21%", "motion": "bends C₃H₅O₂ groups"}, {"frequency_cm-1": 1427, "symmetry": "Bg", "relative_intensity": null, "raman_active": true, "kinetic_energy": "H 76%, C 18%", "motion": "bends C₃H₅O₂ groups"}, {"frequency_cm-1": 1427, "symmetry": "Ag", "relative_intensity": null, "raman_active": true, "kinetic_energy": "H 86%", "motion": "bends C₃H₅O₂ groups"}, {"frequency_cm-1": 1431, "symmetry": "Au (∥ b)", "relative_intensity": 20, "raman_active": false, "kinetic_energy": "H 73%, C 20%", "motion": "bends C₃H₅O₂ groups"}, {"frequency_cm-1": 1447, "symmetry": "Bg", "relative_intensity": null, "raman_active": true, "kinetic_energy": "C 47%, H 31%, O 22%", "motion": "stretches C–O symmetrically"}, {"frequency_cm-1": 1447, "symmetry": "Bu (⊥ b)", "relative_intensity": 40, "raman_active": false, "kinetic_energy": "C 46%, H 33%, O 21%"}, {"frequency_cm-1": 1456, "symmetry": "Ag", "relative_intensity": null, "raman_active": true, "kinetic_energy": "C 50%, O 25%, H 24%", "motion": "stretches C–O symmetrically"}, {"frequency_cm-1": 1460, "symmetry": "Au (∥ b)", "relative_intensity": 3, "raman_active": false, "kinetic_energy": "C 46%, H 31%, O 23%", "motion": "stretches C–O symmetrically"}, {"frequency_cm-1": 1467, "symmetry": "Au (∥ b)", "relative_intensity": 0, "raman_active": false, "kinetic_energy": "H 93%", "motion": "bends C₃H₅O₂ groups"}, {"frequency_cm-1": 1475, "symmetry": "Bg", "relative_intensity": null, "raman_active": true, "kinetic_energy": "H 96%", "motion": "bends C₃H₅O₂ groups"}, {"frequency_cm-1": 1477, "symmetry": "Ag", "relative_intensity": null, "raman_active": true, "kinetic_energy": "H 90%", "motion": "bends C₃H₅O₂ groups"}, {"frequency_cm-1": 1486, "symmetry": "Au (∥ b)", "relative_intensity": 0, "raman_active": false, "kinetic_energy": "H 93%", "motion": "bends C₃H₅O₂ groups"}, {"frequency_cm-1": 1486, "symmetry": "Ag", "relative_intensity": null, "raman_active": true, "kinetic_energy": "H 89%", "motion": "bends C₃H₅O₂ groups"}, {"frequency_cm-1": 1489, "symmetry": "Bu (⊥ b)", "relative_intensity": 1, "raman_active": false, "kinetic_energy": "H 96%", "motion": "bends C₃H₅O₂ groups"}, {"frequency_cm-1": 1494, "symmetry": "Bg", "relative_intensity": null, "raman_active": true, "kinetic_energy": "H 87%", "motion": "bends C₃H₅O₂ groups"}, {"frequency_cm-1": 1496, "symmetry": "Bu (⊥ b)", "relative_intensity": 5, "raman_active": false, "kinetic_energy": "H 94%", "motion": "bends C₃H₅O₂ groups"}, {"frequency_cm-1": 1561, "symmetry": "Ag", "relative_intensity": null, "raman_active": true, "kinetic_energy": "C 68%, O 26%", "motion": "stretches C–O antisymmetrically"}, {"frequency_cm-1": 1575, "symmetry": "Bu (⊥ b)", "relative_intensity": 35, "raman_active": false, "kinetic_energy": "C 70%, O 25%", "motion": "stretches C–O antisymmetrically"}, {"frequency_cm-1": 1594, "symmetry": "Au (∥ b)", "relative_intensity": 100, "raman_active": false, "kinetic_energy": "C 69%, O 25%", "motion": "stretches C–O antisymmetrically"}, {"frequency_cm-1": 1596, "symmetry": "Bg", "relative_intensity": null, "raman_active": true, "kinetic_energy": "C 67%, O 26%", "motion": "stretches C–O antisymmetrically"}, {"frequency_cm-1": 3004, "symmetry": "Ag", "relative_intensity": null, "raman_active": true, "kinetic_energy": "H 94%", "motion": "stretches C–H"}, {"frequency_cm-1": 3004, "symmetry": "Bu (⊥ b)", "relative_intensity": 2, "raman_active": false, "kinetic_energy": "H 94%", "motion": "stretches C–H"}, {"frequency_cm-1": 3005, "symmetry": "Au (∥ b)", "relative_intensity": 0, "raman_active": false, "kinetic_energy": "H 94%", "motion": "stretches C–H"}, {"frequency_cm-1": 3006, "symmetry": "Bg", "relative_intensity": null, "raman_active": true, "kinetic_energy": "H 94%", "motion": "stretches C–H"}, {"frequency_cm-1": 3020, "symmetry": "Ag", "relative_intensity": null, "raman_active": true, "kinetic_energy": "H 97%", "motion": "stretches C–H symmetrically"}, {"frequency_cm-1": 3021, "symmetry": "Au (∥ b)", "relative_intensity": 2, "raman_active": false, "kinetic_energy": "H 97%", "motion": "stretches C–H symmetrically"}, {"frequency_cm-1": 3022, "symmetry": "Bg", "relative_intensity": null, "raman_active": true, "kinetic_energy": "H 97%", "motion": "stretches C–H symmetrically"}, {"frequency_cm-1": 3023, "symmetry": "Bu (⊥ b)", "relative_intensity": 7, "raman_active": false, "kinetic_energy": "H 97%", "motion": "stretches C–H symmetrically"}, {"frequency_cm-1": 3066, "symmetry": "Ag", "relative_intensity": null, "raman_active": true, "kinetic_energy": "H 92%", "motion": "stretches C–H"}, {"frequency_cm-1": 3066, "symmetry": "Bg", "relative_intensity": null, "raman_active": true, "kinetic_energy": "H 92%", "motion": "stretches C–H"}, {"frequency_cm-1": 3067, "symmetry": "Au (∥ b)", "relative_intensity": 2, "raman_active": false, "kinetic_energy": "H 92%", "motion": "stretches C–H"}, {"frequency_cm-1": 3067, "symmetry": "Bu (⊥ b)", "relative_intensity": 0, "raman_active": false, "kinetic_energy": "H 92%", "motion": "stretches C–H"}, {"frequency_cm-1": 3089, "symmetry": "Bu (⊥ b)", "relative_intensity": 4, "raman_active": false, "kinetic_energy": "H 91%", "motion": "stretches C–H antisymmetrically"}, {"frequency_cm-1": 3090, "symmetry": "Ag", "relative_intensity": null, "raman_active": true, "kinetic_energy": "H 91%", "motion": "stretches C–H antisymmetrically"}, {"frequency_cm-1": 3091, "symmetry": "Bg", "relative_intensity": null, "raman_active": true, "kinetic_energy": "H 91%", "motion": "stretches C–H antisymmetrically"}, {"frequency_cm-1": 3091, "symmetry": "Au (∥ b)", "relative_intensity": 0, "raman_active": false, "kinetic_energy": "H 91%", "motion": "stretches C–H antisymmetrically"}, {"frequency_cm-1": 3110, "symmetry": "Au (∥ b)", "relative_intensity": 2, "raman_active": false, "kinetic_energy": "H 91%", "motion": "stretches C–H antisymmetrically"}, {"frequency_cm-1": 3111, "symmetry": "Bu (⊥ b)", "relative_intensity": 3, "raman_active": false, "kinetic_energy": "H 91%", "motion": "stretches C–H antisymmetrically"}, {"frequency_cm-1": 3112, "symmetry": "Ag", "relative_intensity": null, "raman_active": true, "kinetic_energy": "H 91%", "motion": "stretches C–H antisymmetrically"}, {"frequency_cm-1": 3112, "symmetry": "Bg", "relative_intensity": null, "raman_active": true, "kinetic_energy": "H 91%", "motion": "stretches C–H antisymmetrically"}]}, "ground_state": {"method": "r²SCAN+rVV10", "program": "dft", "energy_above_hull_meV_per_atom": 58, "magnetic_order": "none"}, "notes_on_the_results": {"notes": ["The Born charges, as means over directions and each element's atoms, are 1.07 for Li, 0.01 for H, 0.54 for C and −1.36 for O. A line's dipole needn't follow from the mean Born charges, since their principal values run from −0.45 to 2.62 for C and from −2.34 to −0.73 for O.", "The lowest vibration at Γ, at 46 cm⁻¹, is too near zero to tell whether the crystal would distort.", "The remaining notes are on the crystal's structure and ground state.", "Its volume ends 5% smaller than in the measured structure from which it began. The calculation leaves out thermal and zero-point expansion."]}, "run_times": {"this_property": ["r²SCAN+rVV10 finite-difference Γ-point phonons with their ground state (44 atoms, 24 k-points): 7.5 min on 16 vCPUs (Intel Xeon).", "r²SCAN DFPT permittivity and Born charges with their ground state (44 atoms, 24 k-points, further k-points of its own for the field's response): 10 s on 16 vCPUs (AMD EPYC).", "Together these used 2.0 vCPU-hours."]}}